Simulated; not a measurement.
{"formula": "TlLaSe2", "space_group": "R-3m", "property": "relaxed structure and formation energy", "method": {"name": "r²SCAN+rVV10", "program": "our DFT code", "known_error": "On compounds with a large volume per atom in our tests, it missed measured formation enthalpies by 0.06 eV per atom and volumes by 1.7% on average. Its competing phases and elements may have used any of our builds. Put on one zero, their energies agreed within 0.13 meV per atom in nine of ten, but about one magnetic run in fifty ended in another state."}, "notes": ["A learned potential took the relaxation's first steps, and DFT finished it. No distortion of lower symmetry was looked for, except any that an order of spins or orbitals brings, so the crystal may be unstable against one.", "The values with spin–orbit coupling rest on a further run, with no atom moved. All the others leave it out. In our tests on six compounds, our DFT code and VASP differed by 0.01 eV per atom on average in the coupling's effect on the formation energy.", "The hull is built from a list of measured and predicted phases of these elements, in the same method. Most of those were relaxed by a learned potential and then loosely by DFT, which in a few left the potential's cell as it was.", "Without spin–orbit coupling, which lowers free atoms of Tl, Pb, Bi and Po, the cohesive energy is too high.", "Our list of phases has no other structure of this formula, so none was compared.", "The gap in r²SCAN+rVV10 is typically 20 to 30% too narrow, by our tests."], "values": {"formation_energy_eV_per_atom": -1.645, "energy_above_hull_meV_per_atom": 0, "cohesive_energy_eV_per_atom": 4.64, "band_gap_eV": 1.85, "gap_is_direct": false, "least_direct_gap_eV": 2.52, "density_g_per_cm3": 6.57, "volume_Å3_per_atom": 31.69, "magnetic_order": "none", "formation_energy_with_spin_orbit_eV_per_atom": -1.608, "band_gap_with_spin_orbit_eV": 1.83, "least_direct_gap_with_spin_orbit_eV": 2.32, "dimensions_of_bonding": 3, "is_polar": false, "nearest_neighbours_Å": {"La–Se": 3.01, "Tl–Se": 3.33}, "neighbours": {"Tl": "6 Se at 3.33 Å [TlSe₆ octahedron, angles 82 to 98°]", "La": "6 Se at 3.01 Å [LaSe₆ octahedron, angles 87 to 93°]", "Se": "3 La at 3.01 Å and 3 Tl at 3.33 Å"}, "lowest_mixture_of_other_formulas": [{"formula": "TlLa5Se8", "space_group": "I-4", "share_of_atoms": 0.7, "formation_energy_eV_per_atom": -2.163, "structure_is_from": "the Materials Project"}, {"formula": "Tl2Se", "space_group": "P3", "share_of_atoms": 0.3, "formation_energy_eV_per_atom": -0.424, "structure_is_by_analogy": true}], "energy_above_that_mixture_meV_per_atom": -4}, "structure": {"cell": {"a": 4.387, "c": 22.811}, "sites": [["Tl", "3a", 0, 0, 0], ["La", "3b", 0, 0, 0.5], ["Se", "6c", 0, 0, 0.2383]], "relaxed_in": "r²SCAN+rVV10", "before_relaxation": {"source": "a calculated one, made by putting other elements into a structure from the Materials Project or the Crystallography Open Database and relaxing it with the learned potential PET-OMat", "space_group": "R-3m", "cell": {"a": 4.431, "c": 23.08}, "sites": [["Tl", "3a", 0, 0, 0], ["La", "3b", 0, 0, 0.5], ["Se", "6c", 0, 0, 0.237]]}}, "notes_on_the_results": {"notes": ["Through its 6 Se, Tl shares edges with 6 Tl and 6 La, and corners with 6 La. Through its 6 Se, La shares edges with 6 Tl and 6 La, and corners with 6 Tl.", "The formation energy is relative to hcp Tl, double hcp La and trigonal Se.", "The relaxed crystal is itself among the listed phases, one built by analogy with a form of TlPrSe₂.", "No moments survive from a start with parallel spins.", "The band gap is indirect, from the zone-boundary point k = (0, 0, 1.5) to the zone-boundary point k = (0, 0.5, 1). The least direct gap lies at the zone-boundary point k = (0, 0, 1.5). Here k is in the reciprocal axes of the conventional cell."]}, "run_times": {"relaxation_and_ground_state": ["Our DFT code, r²SCAN+rVV10 single point, 2 runs (4 atoms): 7 s (49 k-points) and 13 s (75 k-points, spin-polarised) on 4 vCPUs.", "Our DFT code, r²SCAN+rVV10 relaxation (4 atoms, 75 k-points, 6 steps): 8 s on 4 vCPUs (Intel Xeon 6975P-C).", "Our DFT code, r²SCAN+rVV10 relaxation (4 atoms, 338 k-points, 4 steps): 5 s on 16 vCPUs (Intel Xeon).", "Our DFT code, r²SCAN+rVV10 single point with band energies, 2 runs (4 atoms, 81 k-points): 3 s (bands at 42 k-points) and 12 s (bands at 69 k-points) on 4 vCPUs (Intel Xeon).", "Our DFT code, r²SCAN+rVV10+SOC single point with band energies (4 atoms, 49 k-points, bands at 9 k-points): 5 s on 4 vCPUs (Intel Xeon 6975P-C).", "Together these used 4.5 vCPU-minutes."]}}